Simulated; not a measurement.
{"formula": "Ca2ZnWO6", "space_group": "C2/m", "property": "orbital make-up of the electronic states", "method": {"name": "r²SCAN, with Löwdin's projections of the states", "program": "our DFT code", "known_error": "In our tests on 61 crystals, our DFT code and VASP agreed within 0.05 eV on a centre and 1 point on a share nine times in ten, but another choice of orbitals often changes a share by 10 to 60% of itself, and typically moves a centre by 0.1 eV, or by 0.3 for an early metal's d and 0.7 for a metal's p."}, "notes": ["Our DFT code projects the states on free atoms' orbitals, made orthogonal by Löwdin's method, and our own script averages over energy, so counts and shares are approximate.", "A shell's centre is the mean energy of the middle 80% of its filled states, over all its element's atoms, and its marks are the means around their 10% and 90% points. Its count includes its share of the bonds, so a formally empty shell has one too.", "What a shell has below the lowest energy that is counted, as in the 2s bands of N, O and F, is left out, so its count can be short.", "In our tests against measurement (in arXiv:1505.05245 and arXiv:2007.11150), r²SCAN put the d states of Zn and Cd 1.6 to 3.2 eV too high.", "Energies are from the valence-band top, and states are counted down to −12 eV, or −17 for Zn 3d. A shell may have gaps between its marks, so its centre is a mean and needn't be a level. Weight in a distant band can pull a mark far out, and the centre too.", "The shares of the highest filled and the lowest empty state are means over any states that are degenerate with them. Those within 0.3 eV can differ, since a flatter band nearby can outweigh that state.", "The rest of the states lies in shells that aren't named, such as most elements' outer s, or in no orbital, as between the atoms. Most metals' empty p shells aren't projected on, so their neighbours' counts and shares take in part of that weight.", "The empty d shell of Ca is projected on for the shares, and not for the counts.", "The d shell of Ca is wide enough to take in part of the neighbours' states, so its weight in the filled states can be too high.", "These states are calculated without spin–orbit coupling, which would split W 5d.", "The remaining notes are on the crystal's structure and ground state.", "In a wide-gap oxide of Ti, V, Nb, Ta, Mo or W, the gap in r²SCAN is typically 0 to 15% below the measured edge of absorption, by our tests.", "With spin–orbit coupling a gap in r²SCAN is usually too narrow, so it needn't be nearer the real one than the gap without."], "values": {"filled_shells": {"Zn 3d": {"electrons_per_atom": 9.9, "centre_eV": -4.12, "lower_mark_eV": -5.3, "upper_mark_eV": -1.7}, "W 5d": {"electrons_per_atom": 3.1, "centre_eV": -4.54, "lower_mark_eV": -5.7, "upper_mark_eV": -2.9}, "O 2p": {"electrons_per_atom": 5.1, "centre_eV": -2.47, "lower_mark_eV": -5.2, "upper_mark_eV": -0.6}}, "shares_within_0.3_eV_of_the_valence_band_top_percent": {"O 2p": 80, "Zn 3d": 16, "Ca 3d": 1, "the rest": 3}, "shares_within_0.3_eV_of_the_conduction_band_bottom_percent": {"W 5d": 62, "O 2p": 25, "Ca 3d": 5, "the rest": 7}, "shares_of_the_highest_filled_state_percent": {"O 2p": 79, "Zn 3d": 18, "the rest": 2}, "shares_of_the_lowest_empty_state_percent": {"W 5d": 63, "O 2p": 23, "Ca 3d": 9, "the rest": 6}}, "structure": {"cell": {"a": 9.498, "b": 5.493, "c": 5.497, "beta": 125.02}, "sites": [["Ca", "4i", 0.2499, 0, 0.7313], ["Zn", "2a", 0, 0, 0], ["W", "2d", 0, 0.5, 0.5], ["O", "4i", 0.2648, 0, 0.1642], ["O", "8j", 0.0551, 0.2567, 0.3168]], "relaxed_in": "r²SCAN", "starting_structure": "a calculated one from the Alexandria database"}, "ground_state": {"method": "r²SCAN", "program": "our DFT code", "energy_above_hull_meV_per_atom": 40, "magnetic_order": "none"}, "run_times": {"this_property": ["Our DFT code, r²SCAN single point with density of states, 2 runs (10 atoms, 6×6×6 k-mesh, 2,028-point k-mesh for the density of states): 19 to 21 s each on 16 vCPUs (AMD EPYC).", "Of these, the runs added for the analysis of the shells (methods run: r²SCAN) used 5.6 vCPU-minutes.", "Of these, the runs added for the analysis of the band edges (methods run: r²SCAN) used 5.1 vCPU-minutes.", "A calculation may also rest on runs that weren't added for it."]}}